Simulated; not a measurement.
{"title": "Diffusion of Sb through θ-TaN, by N vacancies", "series": ["Guests in θ-TaN, on the N site", "Sb in conducting nitrides, on a non-metal's site"], "method": "Plane-wave PAW DFT in our DFT code, in a neutral periodic cell of the ideal crystal, of fixed size, at 0 K, with no zero-point energy or spin–orbit coupling. The learned potential PET-OMat-S 1.0 proposed starting structures, and gives none of the values. r²SCAN relaxed them with quicker settings: a 2×2×2 k-mesh, a smearing of 0.2 eV, coarser grids, larger cores for a host's late metals, and plane waves that fade out around 390 eV. r²SCAN's energies are single points at those structures, on a 6×6×6 mesh (interpolated from a coarser one) with that cutoff at 510 eV and a search for lower electronic and magnetic states, and are extrapolated from a smearing of 0.1 eV to none. PBEsol, RPBE and optB86b-vdW gave single points on the coarse mesh, with spin only where r²SCAN has moments and with those structures stretched to each one's own lattice, and take r²SCAN's correction for the mesh. Tantalum has 13 valence electrons.", "search": "The potential found 7 forms and tried 25 paths between them. r²SCAN then made 6 relaxations, screened the saddles that could matter by single points, and made 5 climbing-image elastic bands, from bent starts. No saddle's vibrations were calculated. The search allows one vacancy, within 5.2 Å of the guest, and at most one host atom on a wrong site, so it leaves out clusters of vacancies. This is diffusion through the perfect lattice, while in a real film grain boundaries are often much faster.", "definitions": "The migration barrier is the highest saddle of the lowest path found on which the guest can travel without end, over the defect's lowest form. The pair has to travel as a whole, so the vacancy must also get round the guest, or leave it and come back. A binding energy is positive where the two attract. The activation energies are the highest saddle over the lone guest on its site, with and without the cost of making the vacancy, and hold at low temperature while few guests are paired. But where a vacancy costs less than the binding energy, most guests on these sites are paired in equilibrium, so the one with equilibrium vacancies counts from the pair, and equals the migration barrier. Clusters aren't allowed for. A guest that prefers another sort of site has to pay that difference too. A removed host atom goes to a reservoir at either of two limits. Each is where the host meets that pure element (body-centred cubic Ta; N₂ gas) or, if that comes first, where the other element's vacancies cost nothing. Each method has its own limits, which are named as in r²SCAN. These are outer bounds, which ignore antisites, the host's other compounds and any that the guest would form. A relaxation volume is by how much the defect would swell the crystal at a fixed shape (which the bulk modulus also assumes), and directions are on the conventional cell's three axes.", "known_errors": "Against measurements, the main method's activation energies with equilibrium vacancies, taken at a pure element's chemical potential or midway between the two and not at these records' narrower limits, were 51% off on average (2.25 eV, and at worst 101% too high, for Mo in MoSi₂) for 10 cases in TiC, ZrC, NbC, NiAl, MoSi₂, TiSi₂, CoSi₂ and TiN, and 9 were too high. That misses our mark for the values. The other functionals erred alike. The cell's size and the search's limits explain a part. The rest, which wasn't tested, is probably that real samples are off stoichiometry, and diffuse by clusters of defects or along boundaries. So diffusion in a real film may be many decades faster. The barrier wasn't checked apart from the other terms. In tests, a final mesh 1.6 times as dense moved 9 barriers by 0.01 eV on average (0.4% of their size, and 0.03 eV at most), and 21 vacancies' formation energies by 0.03 eV on average (1.4% of their size, and 0.13 eV at most). Cells of twice the size moved 14 barriers by 0.09 eV on average (3.0% of their size, and 0.39 eV at most), and 12 vacancies' formation energies by 0.07 eV on average (2.3% of their size, and 0.29 eV at most). VASP in our DFT code's place moved 7 barriers by 0.01 eV on average (0.3% of their size, and 0.02 eV at most), and 4 vacancies' formation energies by 0.01 eV on average (0.3% of their size, and 0.02 eV at most). The search can miss a lower path or form. Of 53 routes that a test searched again, twice as hard and with other potentials, 4 ended with a saddle or a resting form over 0.1 eV lower, and 2 with one that much higher, by up to 23% of the barrier. Binding energies are less sure in proportion. The denser mesh moved 7 of them by 0.03 eV on average (9% of their size, and 0.06 eV at most), and the larger cells moved 10 by 0.04 eV (10%, and 0.14 eV at most).", "doubts": ["Some of these results are doubtful; see the notes after them."], "host": {"name": "θ-TaN", "structure": "WC type", "space_group": "P-6m2 (187)", "r²SCAN lattice constants, Å": [2.936, 2.936, 2.885], "r²SCAN bulk modulus, GPa": 357, "supercell": "128 sites, at least 11.54 Å from their images", "formation energy, eV per atom": {"r²SCAN": -1.33, "PBEsol": -1.33, "RPBE": -0.94, "optB86b-vdW": -1.33}, "r²SCAN mean Bader charges, e": {"Ta": 1.66, "N": -1.66}, "r²SCAN chemical potentials, in eV from the pure elements'": {"Ta-rich": {"Ta": 0.0, "N": -2.65}, "N-rich": {"Ta": -2.65, "N": 0.0}}}, "values": {"migration barrier, eV": {"r²SCAN": 4.68, "PBEsol": 4.47, "RPBE": 4.25, "optB86b-vdW": 4.39}, "vacancy's formation energy, eV": {"against pure N": {"r²SCAN": 5.17, "PBEsol": 5.04, "RPBE": 4.18, "optB86b-vdW": 5.05}, "Ta-rich": {"r²SCAN": 2.52, "PBEsol": 2.37, "RPBE": 2.29, "optB86b-vdW": 2.38}, "N-rich": {"r²SCAN": 5.17, "PBEsol": 5.04, "RPBE": 4.18, "optB86b-vdW": 5.05}}, "activation energy with equilibrium vacancies, eV": {"Ta-rich": {"r²SCAN": 6.69, "PBEsol": 6.38, "RPBE": 6.08, "optB86b-vdW": 6.33}, "N-rich": {"r²SCAN": 9.34, "PBEsol": 9.05, "RPBE": 7.97, "optB86b-vdW": 9.0}}, "binding energy of the lowest pair, eV": {"r²SCAN": 0.5, "PBEsol": 0.46, "RPBE": 0.46, "optB86b-vdW": 0.45}, "activation energy at a fixed concentration of vacancies, eV": {"r²SCAN": 4.17, "PBEsol": 4.01, "RPBE": 3.79, "optB86b-vdW": 3.95}, "r²SCAN binding energy of a pair 5.09 Å apart, partly with the quicker settings, eV": 0.12, "the path's highest hop that moves the guest": {"in which": "the guest moves 2.78 Å", "its top over the lowest pair, eV": {"r²SCAN": 4.64, "PBEsol": 4.47, "RPBE": 4.25, "optB86b-vdW": 4.39}}, "directions": "That barrier is for travel within the (0 0 1) plane or any equivalent. A vacancy that goes further than 5.2 Å from the guest wasn't tried, and might open more directions at that barrier.", "migration barrier in all three dimensions (an upper bound), eV": {"r²SCAN": 6.57, "PBEsol": 6.36, "RPBE": 6.26, "optB86b-vdW": 6.36}, "agreement": "r²SCAN, PBEsol, RPBE and optB86b-vdW put the migration barrier from 4.25 to 4.68 eV, a spread of 9% of r²SCAN's value."}, "rates": {"about": "Each is log₁₀ of a rate in s⁻¹, as ν exp(−E/kT) with that functional's energy. ν is 14 THz, the frequency in a sine-shaped well of the limiting hop's r²SCAN height, length and mass. That leaves out the entropy and the number of equivalent hops, which can add two or more decades, and an error of 0.1 eV is 0.75 decades at 400 °C.", "one pair's passages over the highest saddle": {"100 °C": {"r²SCAN": -50.0, "PBEsol": -47.2, "RPBE": -44.3, "optB86b-vdW": -46.2}, "400 °C": {"r²SCAN": -21.9, "PBEsol": -20.3, "RPBE": -18.7, "optB86b-vdW": -19.8}, "800 °C": {"r²SCAN": -8.8, "PBEsol": -7.8, "RPBE": -6.8, "optB86b-vdW": -7.5}}}, "the lowest form, in r²SCAN": {"form": "The guest is on a site of N, 0.09 Å from its centre. Empty site: N (2.8 Å from the guest).", "guest's nearest atoms' distances, Å": {"Ta": [2.44, 2.44, 2.44, 2.47, 2.47, 2.47], "N": [3.0, 3.0, 3.0, 3.0, 3.0, 3.0, 3.03]}, "guest's Bader charge, e": -0.8, "guest's Bader volume, Å³": 17.4, "guest's moment, μB": 0.0, "relaxation volume, Å³": 21.9, "atoms around the guest (x y z from it, Å)": "Ta 1.69 0.97 -1.47; Ta 0.00 -1.95 -1.47; Ta -1.69 0.97 -1.47; Ta 1.60 0.92 1.63; Ta 0.00 -1.85 1.63; Ta -1.60 0.92 1.63; N 1.52 2.59 0.09; N -1.52 2.59 0.09; N 3.00 0.02 0.09; N -3.00 0.02 0.09; N -1.48 -2.61 0.09; N 1.48 -2.61 0.09; N 0.00 0.00 3.03"}, "the highest saddle, in r²SCAN": {"on a hop in which": "an atom of N moves 2.9 Å", "that atom's nearest atoms' distances, Å": {"Ta": [2.03, 2.04, 2.25, 2.26, 2.43, 2.44], "N": [2.24]}, "guest's nearest atoms' distances, Å": {"Ta": [2.43, 2.43, 2.45, 2.45, 2.47, 2.47], "N": [2.95, 2.96, 2.98, 2.98, 3.03, 3.03, 3.04]}, "guest's Bader charge, e": -0.8, "guest's Bader volume, Å³": 17.3, "guest's moment, μB": 0.0, "relaxation volume, Å³": 23.7, "atoms around the guest (x y z from it, Å)": "Ta -0.07 -1.81 -1.61; Ta -0.07 -1.81 1.61; Ta 1.58 1.02 1.57; Ta 1.57 1.02 -1.57; Ta -1.64 0.99 1.55; Ta -1.64 0.99 -1.55; N 2.95 0.10 0.00; N -1.53 -2.53 0.00; N -0.05 0.08 2.98; N -0.05 0.08 -2.98; N -3.03 0.08 0.00; N 1.46 2.65 0.00; N -1.55 2.62 0.00"}, "path": {"about": "Energies here are r²SCAN's with the quicker settings, over form A, which is the lowest with the final ones. These hops can be repeated without end, and each round advances the guest by 2.54 Å along [1 2 0] on average.", "forms": {"A": {"energy, eV": 0.0, "form": "The guest is on a site of N, 0.09 Å from its centre. Empty site: N (2.8 Å from the guest)."}, "B": {"energy, eV": 0.11, "form": "The guest is on a site of N, 0.08 Å from its centre. Empty site: N (2.9 Å from the guest)."}, "C": {"energy, eV": 0.54, "form": "The guest is on a site of N, 0.0 Å from its centre. Empty site: N (5.1 Å from the guest)."}, "D": {"energy, eV": 0.39, "form": "The guest is on a site of N, 0.02 Å from its centre. Empty site: N (5.1 Å from the guest)."}}, "hops": [{"from": "B", "to": "C", "in which": "an atom of N moves 2.9 Å", "top, eV": 4.67}, {"from": "C", "to": "B", "in which": "an atom of N moves 2.9 Å", "top, eV": 4.67}, {"from": "B", "to": "D", "in which": "an atom of N moves 2.87 Å", "top, eV": 4.37}, {"from": "D", "to": "B", "in which": "an atom of N moves 2.87 Å", "top, eV": 4.37}, {"from": "B", "to": "B", "in which": "the guest moves 2.78 Å", "top, eV": 4.59}]}, "notes_on_the_results": {"doubts": ["The final run for another saddle fell 0.22 eV into another electronic or magnetic state, and the atoms weren't relaxed again."]}, "run_times": ["r²SCAN relaxation of the perfect supercell, in our DFT code (128 atoms): 56 s on 16 vCPUs (AMD EPYC).", "r²SCAN single points at the full cutoff, on the fine mesh with a search for lower electronic states, and on the coarse mesh, in our DFT code, 2 runs (127 to 128 atoms): 532 to 615 s each on 16 vCPUs (AMD EPYC).", "single points in PBEsol, RPBE, optB86b-vdW, in our DFT code, 2 runs (127 to 128 atoms): 117 to 130 s each on 8 vCPUs (AMD EPYC).", "relaxations of a reference crystal or molecule in each functional, in our DFT code, 8 runs (1 to 6 atoms): 5 to 54 s each on 8 vCPUs (AMD EPYC).", "a search for forms and paths with the learned potential PET-OMat-S 1.0, which only proposes structures (127 atoms): 434 s on 8 vCPUs (AMD EPYC).", "a stretch of the search for the lowest path, which is many r²SCAN relaxations and elastic bands, in our DFT code (127 atoms): 95 s on one H100.", "r²SCAN single points at the full cutoff, on the fine mesh with a search for lower electronic states, and on the coarse mesh, in our DFT code, 5 runs (127 to 128 atoms): 39 to 98 s each on one H100.", "single points in PBEsol, RPBE, optB86b-vdW, in our DFT code, 2 runs (127 to 128 atoms): 12 to 75 s each on one H100.", "a search for single sites' forms with the learned potential PET-OMat-S 1.0, which only proposes structures, 2 runs (127 to 128 atoms): 76 to 379 s each on 4 vCPUs (AMD EPYC).", "r²SCAN relaxations of one site, in our DFT code, 2 runs (127 to 128 atoms): 54 to 98 s each on 8 vCPUs (AMD EPYC, AMD EPYC 9755)."]}